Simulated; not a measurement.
{"formula": "CaLaNiPd", "space_group": "Amm2", "property": "optical response and colour of a metal", "method": {"name": "r²SCAN", "program": "dft", "known_error": "In our tests on 21 metals, its reflectance near 633 nm missed the measured one by 4 percentage points in the median, but by 19 to 28 in copper, TiN and AuAl₂, and in an earlier test by 38 in VN."}, "notes": ["The spectrum is that of independent particles, without local fields or spin–orbit coupling. The free electrons' damping isn't calculated, but taken as 0.1 eV. The transitions between bands are smeared by 0.1 eV, and their lifetimes, which would smooth peaks and dips, are left out.", "A reflectance is a flat surface's at normal incidence, and the colour is that of its mirror reflection in daylight. They and ε are means over polarisations. The film is free-standing and has that mean ε, and the sunlight is AM1.5G. The sphere is far smaller than the wavelength, and a value for a range is a mean over photon energy.", "r²SCAN misplaces the f levels of La, so the transitions from or to them are unreliable.", "The lowest plasmon is taken as the first energy at which ε₁ rises through zero with an ε₂ under 2, or under 5 if that zero is sharp. The strongest peak of energy loss can lie far higher. Over 8 eV ε₁ often grazes zero, so the plasmon can be many eV wide, and another zero could have counted. Its energy hasn't been tested against measurement."], "values": {"unscreened_plasma_energy_of_free_electrons_eV": 3.76, "least_unscreened_plasma_energy_over_polarisations_eV": 3.34, "polarisation_of_plasmon_and_onset": "along a", "lowest_plasmon_eV": 10.23, "interband_onset_eV": null, "reflectance_percent": {"450 nm": 51, "550 nm": 53, "633 nm": 51, "650 nm": 50}, "permittivity_at_633_nm": {"ε1": 0.77, "ε2": 17}, "interband_ε2": {"0.5 eV": 47, "0.75 eV": 31, "1 eV": 28, "1.25 eV": 24, "1.5 eV": 20, "2 eV": 17, "3 eV": 11, "5 eV": 4.8}, "colour_CIELAB": {"L*": 78, "a*": -2, "b*": 2, "C*": 2}, "sunlight_absorbed_by_an_opaque_piece_percent": 45, "daylight_through_a_10_nm_film_percent": 27, "width_of_hyperbolic_range_eV": 0.0, "absorption_of_a_small_sphere_in_water_um2_per_um3": {"400 to 700 nm": 18, "700 to 1350 nm": 6.3}, "mean_interband_ε2_from_800_to_2500_nm": 29}, "structure": {"cell": {"a": 4.2, "b": 3.991, "c": 11.102}, "sites": [["Ca", "2a", 0, 0, 0], ["La", "2b", 0.5, 0, 0.2783], ["Ni", "2a", 0, 0, 0.7165], ["Pd", "2b", 0.5, 0, 0.5694]], "relaxed_in": "r²SCAN", "starting_structure": "a calculated one from the Alexandria database"}, "ground_state": {"method": "r²SCAN", "program": "dft", "energy_above_hull_meV_per_atom": 48, "magnetic_order": "none"}, "notes_on_the_results": {"notes": ["The free electrons' plasma energy is 3.76 eV (4.1 along a, 3.8 along b and 3.3 along c). The plasmon is given for light polarised along a, where the crystal conducts best. That polarisation's ε₁ first rises through zero at 0.94 eV, but with an ε₂ of 43 that is too damped to count as a plasmon. The lowest zero that is sharp, or has little loss, is the plasmon at 10.23 eV.", "Up to 8 eV, the mean ε₂ of the transitions between bands has a local peak of 47 at 0.5 eV. For light polarised along a, the ε₂ of the transitions between bands is already over 1 at 0.3 eV, the lowest energy that is looked at, so no onset is given. A clear window, in which it stays under 1 just above the plasmon, is looked for only where the plasmon lies under 5 eV.", "At 633 nm, by axis, ε is −4.3 + 18i along a, 2.1 + 19i along b and 4.5 + 14i along c. Depending on the polarisation, it reflects 57% along a, 51% along b and 44% along c, a contrast of 13 points.", "The absorption of a small sphere of it in water has no strong, clear peak between 0.5 and 5 eV, but rises to 106 μm² per μm³ by 5 eV. The sphere's plasmon needs ε₁ near −3.5 and a small ε₂.", "From 0.90 eV to 2.75 eV, ε₁ is negative for one polarisation and positive for another, and that is the widest of several such stretches. But to count as hyperbolic it has to be larger in size than ε₂ in both, and no such range is 0.05 eV wide. Within that stretch it comes nearest at 1.87 eV, where ε is −5.1 + 18i along a, 1.8 + 18i along b and 3.9 + 13i along c."]}, "run_times": {"this_property": ["r²SCAN single point with independent-particle optics (4 atoms, 672 k-points, 336-point k-mesh for the optics, 84 bands, k·p interpolation between the k-points): 67 s on 4 vCPUs (AMD EPYC)."]}}